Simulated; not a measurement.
{"formula": "Y2Si(PO4)2(P2O7)", "space_group": "P2_12_12", "property": "effective masses", "method": {"name": "r²SCAN without spin–orbit coupling or phonons, as the bare bands' conductivity masses, averaged over each edge's carriers at 300 K", "program": "The DFT code and BoltzTraP2 26.3.1", "known_error": "We have no test on bands as narrow as its holes', whose masses depend strongly on the functional, and whose real carriers often hop as small polarons, while in our tests the electrons' masses of 12 semiconductors were 8% off HSE06's."}, "notes": ["A carrier's mass is the harmonic mean over directions.", "The distance to the next band is the least at one k-point, among the states within 0.1 eV of the edge.", "Values are capped at 50 mₑ. A heavier mass is only rough, and the interpolation's noise can make it far too light.", "Coordinates of k are in the reciprocal axes of the conventional cell.", "The remaining notes are on the crystal's structure and ground state.", "The gap in r²SCAN is typically 20 to 30% too narrow, by our tests."], "structure": {"cell": {"a": 7.008, "b": 16.356, "c": 5.461}, "sites": [["Y", "4c", 0.0938, 0.2837, 0.1324], ["Si", "2a", 0, 0, 0.5374], ["P", "4c", 0.088, 0.1692, 0.686], ["P", "4c", 0.1349, 0.4273, 0.6507], ["O", "2b", 0, 0.5, 0.5707], ["O", "4c", 0.0717, 0.0726, 0.7176], ["O", "4c", 0.0773, 0.7922, 0.8308], ["O", "4c", 0.0871, 0.1856, 0.4153], ["O", "4c", 0.093, 0.3981, 0.9033], ["O", "4c", 0.1226, 0.3656, 0.4512], ["O", "4c", 0.1645, 0.97, 0.3504], ["O", "4c", 0.2354, 0.6986, 0.1749]], "relaxed_in": "r²SCAN", "starting_structure": "a calculated one from the Materials Project"}, "values": {"electron_mass_mₑ": 0.56, "electron_masses_by_direction_mₑ": {"along b": 0.54, "along a": 0.57, "along c": 0.58}, "electron_density_of_states_mass_mₑ": 0.56, "effective_density_of_conduction_states_at_300_K_per_cm3": 1e+19, "conduction_bottom_at": "Γ", "distance_to_the_next_conduction_band_eV": 0.42, "hole_mass_mₑ": 4.0, "hole_masses_by_direction_mₑ": {"along a": 2.0, "along c": 4.2, "along b": "over 50"}, "hole_density_of_states_mass_mₑ": 5.6, "effective_density_of_valence_states_at_300_K_per_cm3": 3.4e+20, "valence_top_at": "zone-boundary point k = (0, 0, 0.5)", "distance_to_the_next_valence_band_eV": 0.0}, "ground_state": {"method": "r²SCAN", "program": "dft", "energy_above_hull_meV_per_atom": 11, "magnetic_order": "none"}, "notes_on_the_results": {"notes": ["Holes, whose edge lies at the zone-boundary point k = (0, 0, 0.5): 1.98 mₑ along a, 4.17 along c and 1800 along b, with a harmonic mean of 4.02. Their density-of-states mass, with all bands and valleys, is 5.64 mₑ. Two bands meet at the edge."]}, "run_times": {"this_property": ["r²SCAN single point with band energies, 6 runs (44 atoms, 18 k-points): from 25 s (bands at 27 k-points) to 4.4 min (bands at 320 k-points) on 16 vCPUs (AMD EPYC), summing to 12 min.", "r²SCAN single point with band energies (44 atoms, 18 k-points, bands at 1 k-point): 41 s on 4 vCPUs (AMD EPYC).", "BoltzTraP2, band interpolation and Boltzmann transport (44 atoms, 13 bands, 341 irreducible k-points): 9 s on 4 vCPUs (Intel Xeon).", "Together these used 3.3 vCPU-hours."]}}